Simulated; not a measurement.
{"formula": "Sc2MgPd2", "space_group": "Immm", "property": "Bader charges", "method": {"name": "r²SCAN, with Bader's analysis of the density", "program": "our DFT code", "known_error": "In our tests on over 100 crystals, our DFT code's and VASP's mean charges of an element differed by 0.01 e in the median, and by about 0.3 e at most, in perchlorates, where our DFT code's match a calculation with all the electrons."}, "notes": ["A Bader charge is not an oxidation state: in a salt it's usually smaller, and in an alloy it also counts how the atoms share the space.", "Our own script averages the atoms' charges, and gives any maximum of the density on a bond between two like atoms of a non-metal or metalloid to those atoms.", "Electrons between the atoms, as in an electride, count as an atom's unless the density has a maximum there."], "caution": "The crystal's structure or ground state is in some doubt; see the notes after the results.", "structure": {"cell": {"a": 4.372, "b": 5.659, "c": 7.692}, "sites": [["Sc", "4i", 0, 0, 0.2978], ["Mg", "2b", 0, 0.5, 0.5], ["Pd", "4g", 0, 0.2678, 0]], "relaxed_in": "r²SCAN", "starting_structure": "a calculated one from the Alexandria database"}, "values": {"mean_charges_e": {"Sc": 1.52, "Mg": 1.43, "Pd": -2.23}, "mean_basin_volumes_Å3": {"Sc": 12.5, "Mg": 7.1, "Pd": 31.6}}, "ground_state": {"method": "r²SCAN", "program": "our DFT code", "energy_above_hull_meV_per_atom": 41, "magnetic_order": "none"}, "notes_on_the_results": {"notes": ["The remaining notes are on the crystal's structure and ground state.", "The crystal lies 41 meV per atom above another structure of this formula, one from OQMD in space group P4/mbm."]}, "run_times": {"this_property": ["Our DFT code, r²SCAN single point with Bader charges (5 atoms, 1,152 k-points): 40 s on 4 vCPUs (Intel Xeon)."]}}